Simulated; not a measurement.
{"formula": "C5H6N2NiO6", "space_group": "P-1", "property": "Bader charges", "method": {"name": "r²SCAN+U+rVV10 (U = 2.4 eV on Ni), with Bader's analysis of the density", "program": "our DFT code", "known_error": "In our tests on over 100 crystals, our DFT code's and VASP's mean charges of an element differed by 0.01 e in the median, and by about 0.3 e at most, in perchlorates, where our DFT code's match a calculation with all the electrons."}, "notes": ["Sites are numbered by element in the order of the structure's list, and are given only where an element's atoms differ by 0.05 e or more.", "A Bader charge is not an oxidation state: in a salt it's usually smaller, and in an alloy it also counts how the atoms share the space.", "Our own script averages the atoms' charges, and gives any maximum of the density on a bond between two like atoms of a non-metal or metalloid to those atoms.", "The remaining notes are on the crystal's structure and ground state.", "In our tests on oxides of divalent Mn or Ni, the gap in r²SCAN with a U was mostly too narrow, by up to 1.8 eV.", "r²SCAN+U+rVV10 can choose the wrong magnetic order, or give one to a crystal that really has none."], "caution": "The crystal's structure or ground state is in some doubt; see the notes after the results.", "values": {"mean_charges_e": {"Ni": 1.39, "C": 0.89, "O": -1.26, "N": -0.78, "H": 0.55}, "charges_of_unlike_sites_e": {"C1": 1.78, "C2": 0.43, "C3": 0.47, "C4": 0.02, "C5": 1.74, "N1": -0.82, "N2": -0.74, "H1": 0.54, "H2": 0.64, "H3": 0.66, "H4": 0.64, "H5": 0.65, "H6": 0.15}, "mean_basin_volumes_Å3": {"Ni": 8.8, "C": 7.6, "O": 15.9, "N": 11.6, "H": 2.6}}, "structure": {"cell": {"a": 6.808, "b": 7.286, "c": 8.485, "alpha": 106.83, "beta": 90.27, "gamma": 112.69}, "sites": [["Ni", "2i", 0.2086, 0.2174, 0.059], ["C", "2i", 0.1323, 0.2241, 0.7214], ["C", "2i", 0.2235, 0.2352, 0.5649], ["C", "2i", 0.419, 0.2461, 0.3596], ["C", "2i", 0.4199, 0.2366, 0.5214], ["C", "2i", 0.4199, 0.7384, 0.7575], ["O", "2i", 0.0451, 0.7605, 0.2606], ["O", "2i", 0.1202, 0.8892, 0.9967], ["O", "2i", 0.2433, 0.1936, 0.8222], ["O", "2i", 0.2584, 0.524, 0.1096], ["O", "2i", 0.2414, 0.7365, 0.7187], ["O", "2i", 0.476, 0.7273, 0.8969], ["N", "2i", 0.1175, 0.2421, 0.4325], ["N", "2i", 0.2328, 0.2471, 0.3073], ["H", "2i", 0.0316, 0.7568, 0.5809], ["H", "2i", 0.1258, 0.836, 0.0915], ["H", "2i", 0.1766, 0.8218, 0.8968], ["H", "2i", 0.1627, 0.5852, 0.1651], ["H", "2i", 0.3299, 0.6014, 0.0345], ["H", "2i", 0.4558, 0.7653, 0.401]], "relaxed_in": "r²SCAN+U+rVV10 (U = 2.4 eV on Ni)", "starting_structure": "a measured one from the Crystallography Open Database"}, "ground_state": {"method": "r²SCAN+U+rVV10", "program": "our DFT code", "energy_above_hull_meV_per_atom": 140, "magnetic_order": "ferromagnetic", "kind_of_order_is_decided_in_this_method": false}, "notes_on_the_results": {"notes": ["The remaining notes are on the crystal's structure and ground state.", "The magnetic order is undecided, since the lowest states are too close to rank with confidence.", "The gap depends on the order: in r²SCAN+U+rVV10 and on the same k-points, another state, with opposed spins and no net moment, has a gap that is 0.21 eV wider."]}, "run_times": {"this_property": ["Our DFT code, r²SCAN+U+rVV10 single point with Bader charges (40 atoms, 120 k-points, spin-polarised): 98 s on 16 vCPUs (AMD EPYC)."]}}